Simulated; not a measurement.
{"formula": "FeCoB", "space_group": "Pmma", "property": "electric field gradients and quadrupole couplings", "method": {"name": "r²SCAN", "program": "dft", "known_error": "In our tests on 74 crystals, none a known magnet or with a U, 83 quadrupole couplings lay typically 10% from the measured ones, but small ones can be far off, and in four salts with nearly degenerate d orbitals Fe's Mössbauer splittings were mostly 1.6 to 3 times too large."}, "notes": ["The gradients are for atoms at rest. Vzz is the tensor's principal value of largest size. A coupling is the size of eQVzz/h, for the isotope's tabulated quadrupole moment Q (Stone, IAEA, INDC(NDS)-0833, 2021). A site's number counts its element's sites in the structure's order.", "The gradients are those of the magnetic state, whose order, uneven filling of the orbitals or slight distortion can give a site a gradient or an asymmetry that the structure's symmetry forbids. Where it makes a site's atoms differ, the largest is given. An NQR line leaves out the hyperfine field of that order, which would split it.", "The remaining notes are on the crystal's structure and ground state.", "r²SCAN puts the magnetic metals Cr, Fe and Co too low in energy beside many of their compounds, so one that has been made can seem unstable, most of all where that element is among its competing phases.", "r²SCAN can give a metal moments that are too large, or that the real one lacks, and can choose the wrong order."], "structure": {"cell": {"a": 9.835, "b": 2.883, "c": 5.747}, "sites": [["Fe", "2e", 0.25, 0, 0.1551], ["Fe", "4i", 0.046, 0, 0.7791], ["Co", "2f", 0.25, 0.5, 0.8111], ["Co", "4j", 0.1206, 0.5, 0.4306], ["B", "2e", 0.25, 0, 0.5574], ["B", "4j", 0.0871, 0.5, 0.0581]], "relaxed_in": "r²SCAN", "starting_structure": "a calculated one from the Alexandria database"}, "values": {"sites": {"Fe1": {"Vzz_1e21_V_per_m2": 1.49, "asymmetry": 0.04}, "Fe2": {"Vzz_1e21_V_per_m2": 1.35, "asymmetry": 0.03}, "Co1": {"Vzz_1e21_V_per_m2": 4.45, "asymmetry": 0.18, "isotope": "59Co", "quadrupole_coupling_size_MHz": 45.2, "highest_NQR_line_MHz": 9.65}, "Co2": {"Vzz_1e21_V_per_m2": 3.43, "asymmetry": 0.36, "isotope": "59Co", "quadrupole_coupling_size_MHz": 34.9, "highest_NQR_line_MHz": 7.37}, "B1": {"Vzz_1e21_V_per_m2": -0.18, "asymmetry": 0.12, "Vzz_axis": "along b", "isotope": "11B", "quadrupole_coupling_size_MHz": 0.18, "highest_NQR_line_MHz": 0.09}, "B2": {"Vzz_1e21_V_per_m2": 0.36, "asymmetry": 0.36, "Vzz_axis": "along b", "isotope": "11B", "quadrupole_coupling_size_MHz": 0.35, "highest_NQR_line_MHz": 0.179}}}, "ground_state": {"method": "r²SCAN", "program": "dft", "energy_above_hull_meV_per_atom": 18, "magnetic_order": "ferromagnetic"}, "notes_on_the_results": {"notes": ["By Löwdin's projections, B1's p orbital along the axis of Vzz holds 0.95 electrons, and the two across it 1.01 each on average; B2's p orbital along the axis of Vzz holds 0.94 electrons, and the two across it 1.00 each on average. These counts move charge from anions to cations, so they compare only between sites with like neighbours, and to about 0.03 electron. In our tests an imbalance of under 0.2 electron followed the gradient poorly.", "At Fe1, Fe2, Co1 and Co2, a coarser mesh of k-points may change the gradient by up to a quarter, or by 0.04 × 10²¹ V/m² where it is small."]}, "run_times": {"this_property": ["r²SCAN single point with electric field gradients, 2 runs (18 atoms, spin-polarised): 47 s (560 k-points) and 94 s (1,190 k-points) on 16 vCPUs (AMD EPYC).", "r²SCAN single point (18 atoms, 560 k-points, spin-polarised): 61 s on 16 vCPUs (AMD EPYC).", "Together these used 54 vCPU-minutes."]}}